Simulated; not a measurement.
{"formula": "BaPd2S4", "space_group": "P2_1/m", "property": "dielectric response", "method": {"name": "r²SCAN perturbation theory, at 0 K", "program": "dft"}, "notes": ["In our tests on crystals that have gaps under 1.5 eV and no Pb or Bi, the electronic permittivity was up to 40% off.", "The indices and the reflectance, at normal incidence, hold well below the gap and above the vibrations, and the polarisability is by Clausius and Mossotti's relation. A single permittivity is a mean over directions, and the single index and the reflectance follow from the mean electronic permittivity. The principal indices are listed lowest first, and the birefringence is their spread.", "Tensors have x along a and y in the plane of a and b, and a Born tensor is that of the atom at its site's listed position, with a row for each direction of the field. An element's sites are numbered in the structure's order.", "The listed frequencies are harmonic, at Γ and transverse, with each degenerate set given once. Stability away from Γ wasn't calculated."], "caution": "Some of these results are doubtful; see the notes after them.", "values": {"static_permittivity": 14.4, "electronic_permittivity": 8.98, "ionic_permittivity": 5.42, "refractive_index": 3.0, "principal_refractive_indices": [2.741, 3.063, 3.168], "birefringence": 0.426, "reflectance_below_the_gap": 0.25, "electronic_polarisability_Å3_per_formula_unit": 27.3, "static_permittivity_tensor": [[14.5, 0, 1.1], [0, 15.5, 0], [1.1, 0, 13.2]], "electronic_permittivity_tensor": [[10.0, 0, 0.3], [0, 9.38, 0], [0.3, 0, 7.55]], "born_charges_e": [{"site": "Ba", "mean": 3.01, "tensor": [[2.8, 0, -0.24], [0, 2.67, 0], [-0.22, 0, 3.56]]}, {"site": "Pd1", "mean": -0.26, "tensor": [[0.23, -0.02, -0.12], [0.09, -0.51, -0.35], [0.2, -0.67, -0.51]]}, {"site": "Pd2", "mean": 0.54, "tensor": [[-0.03, 0, -0.57], [0, 1.9, 0], [-0.69, 0, -0.24]]}, {"site": "S1", "mean": 0.29, "tensor": [[0.99, 0, 1.08], [0, -0.49, 0], [1.41, 0, 0.37]]}, {"site": "S2", "mean": -1.69, "tensor": [[-1.87, 0, -0.14], [0, -1.52, 0], [-0.42, 0, -1.67]]}, {"site": "S3", "mean": -0.95, "tensor": [[-1.06, 0.31, 0], [0.38, -1.02, -0.42], [-0.14, -0.21, -0.75]]}], "infrared_active_frequencies_cm-1": [58, 66, 90, 96, 100, 104, 115, 132, 142, 156, 168, 214, 258, 291, 310, 312, 327, 351, 355, 360, 469], "permittivity_that_each_adds": [1.19, 1.42, 0.63, 0.46, 0.58, 0.03, 0.01, 0.01, 0.4, 0.23, 0.04, 0.05, 0.03, 0.05, 0.0, 0.07, 0.04, 0.03, 0.05, 0.02, 0.08], "other_optical_frequencies_cm-1": [69, 72, 80, 105, 135, 141, 151, 173, 189, 256, 268, 287, 288, 298, 325, 348, 360, 468], "highest_polar_longitudinal_frequency_cm-1": 476}, "structure": {"cell": {"a": 6.753, "b": 6.82, "c": 7.269, "beta": 110.05}, "sites": [["Ba", "2e", 0.285, 0.25, 0.4945], ["Pd", "2a", 0, 0, 0], ["Pd", "2e", 0.517, 0.25, 0.0109], ["S", "2e", 0.0263, 0.25, 0.7876], ["S", "2e", 0.7964, 0.25, 0.5094], ["S", "4f", 0.3675, 0.0046, 0.1443]], "relaxed_in": "r²SCAN", "starting_structure": "a calculated one from the Materials Project"}, "ground_state": {"method": "r²SCAN", "program": "dft", "energy_above_hull_meV_per_atom": 0, "magnetic_order": "none"}, "notes_on_the_results": {"notes": ["The k-mesh may be coarse for the vibrations. It wasn't refined further, since a small error in their forces would change the static permittivity by under 4%.", "The least direct gap is only 1.29 eV in r²SCAN, whose gaps are usually too narrow, so the electronic permittivity and the figures that follow from it may be too large. In our tests r²SCAN's ε∞ was 7% above measurement in GaAs, but 29% in Cu₂O, whose band edge has d states.", "Of the 5.42 that the ions add to the mean permittivity, 1.42 comes from the vibration at 66 cm⁻¹ (kinetic energy 65% Ba, 24% Pd and 11% S), 1.19 from that at 58 cm⁻¹ (65% Ba and 26% Pd) and 0.63 from that at 90 cm⁻¹ (64% Pd, 22% Ba and 14% S). The polar vibrations' mean frequency, weighted by what each adds and taken over inverse squares, is 77 cm⁻¹.", "The lowest optical vibration's kinetic energy is 65% Ba and 26% Pd, and the highest one's 99% S.", "The structure's symmetry forbids piezoelectricity.", "The remaining notes are on the crystal's structure and ground state.", "At its size, the gap in r²SCAN is typically 20 to 40% too narrow, by our tests, and can be under half the real one."], "on_the_method": {"known_error": "In our tests against measurements, in r²SCAN, electronic permittivities over 5, in transition metals' compounds, were typically 16% too high (12 crystals), and static ones under 20 in those compounds were 13% off (10, mostly measured at room temperature)."}}, "run_times": {"this_property": ["r²SCAN DFPT Γ-point phonons, permittivity and Born charges with their ground state (14 atoms, 72 k-points, further k-points of its own for the field's response): 58 s on 16 vCPUs (AMD EPYC)."]}}